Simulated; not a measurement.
{"material": "amorphous SiO₂/largely crystalline HfO₂ with an oxide layer of 50% B and 50% Sc, at 10.9×10¹⁴ cations/cm²", "family": "thinner and thicker dipole layers between amorphous silica and largely crystalline hafnia", "design": {"dopant": "Sc", "codopant": "B", "share": 50, "cations": 12}, "added_cations_1e14_per_cm2": {"B": 5.44, "Sc": 5.44}, "method": "Learned potentials made this structure. NEP89 quenched the two films, and PET-MAD relaxed them, and then, with every mass set to 25 u, melted the middle of the stack at 5000 K, held it at 3200 K for 4.5 ps, cooled it to 1400 K in 9 ps and then to 100 K, and relaxed it. r²SCAN at 500 eV (PAW, Γ point, dipole correction) then relaxed it for up to 12 steps, towards 0.12 eV/Å. Atoms tagged 0 stayed where the potentials put them, and those tagged 2 moved as one body. The undoped stacks' and crystalline oxides' values were calculated beforehand in the DFT code, with the same PAW files. A threshold shift is the vacuum step of a blank, which is the same stack with a layer of HfO₂, less this stack's. The blank's layer has as many cations as this one. What HSE06 adds to the blank is taken from a blank with eight. No cell was tested for whether bonds still join the silica to the hafnia.", "check_against_measurements": "At this dose the method failed its check. With La, Al and Y, mean shifts from the blank were 0.37 V off, where predicting no shift gives 0.29, though the three came out in the measured order. From the stack with no layer, which wasn't the check's zero, they were 0.20 V off. The measured values were interpolated or scaled from other doses, and the other elements and quantities are unchecked at this one. No measured shift was compared for B. Measured with Sc alone, in other stacks: −0.05 V for a whole film of its oxide, with fixed charge taken out (Adachi et al., ECS Transactions 11(4), 157, 2007).", "limits": "There is no silicon channel, gate metal or fixed charge, and the layer was put at the interface by hand. The potentials have no explicit long-range electrostatics. PET-MAD's energies favour large dipoles more than r²SCAN's do, so it probably exaggerates differences between layers. The slab's free faces can set its gap. The melt's height is fixed by an assumed volume for each oxide, which the added thickness mostly repeats.", "note": "This is one small glass. Its step scatters from glass to glass by 0.6 to 1.2 V, depending on the layer, so only the mean of many is a prediction. A state's shares are as the DFT code divides it among the atoms, and another division would give other shares.", "zero_of_the_shifts": "The blank only adds HfO₂ to HfO₂, which should shift nothing, yet its vacuum step lies 0.41 ± 0.05 V from that of the stack with no layer, for an unknown cause. So the zero of these shifts is unsure by about that much, and those from the blank were mostly more negative than the measured ones. This layer's mean shift is negative from the blank and positive from the stack with no layer, so the calculation doesn't show which way it moves a threshold.", "threshold_shift_of_all_cells_V": {"mean": -0.246, "standard_error": 0.081, "cells": 127, "mean_from_the_stack_with_no_layer": 0.161}, "r2SCAN": {"vacuum_step_hafnia_less_silica_eV": -3.662, "slab_gap_eV": 3.01, "highest_filled_state_shares": {"O": 0.94, "Si": 0.03, "Hf": 0.0, "B": 0.03, "Sc": 0.0}, "lowest_empty_state_shares": {"O": 0.39, "Si": 0.0, "Hf": 0.61, "B": 0.0, "Sc": 0.0}, "threshold_shift_V": 2.516, "largest_force_left_eV_per_angstrom": 1.253, "dopants": {"B": {"effective_coordination_number": 2.78, "oxygen_bond_angstrom": 1.351, "share_of_its_oxygens_on_Si": 0.21, "share_of_its_oxygens_on_Hf": 0.5}, "Sc": {"effective_coordination_number": 4.19, "oxygen_bond_angstrom": 2.029, "share_of_its_oxygens_on_Si": 0.54, "share_of_its_oxygens_on_Hf": 0.42}}, "Si_O_Si_bridges": 41, "oxygens_on_one_Si": 15, "O_O_bonds": 0}, "structure_from_the_learned_potentials": {"cell_angstrom": [10.5, 10.5, 30.0], "elements": "O Si Si O O Si Si O O Si O O Si O O O O O Si O O O O O O O O O Si O O Si O O O Si Si O O O Si O O O Si O O Si O O Si Si Si O Si O O O O Si O O Si Si Si O Si Si O O O O O O Hf O Hf Hf O O O O Hf Hf O Hf O O O O O O Hf Hf O O Hf Hf O O Hf O O Hf Hf O O O O Hf Hf O O Hf O O Hf O O O O O Hf O O Hf O Hf O Hf O O O O Hf O O O Hf O O O O Hf O B B Sc O O B O Sc B Sc O O O Sc O O O B O O O O Sc B O O O Sc O", "tags": "011101000001011010001111010101010000000011110111101000111001010111011001112211222121221112221211221122122221111211211122121212111222221211221121111111111111111111111111111111", "positions_angstrom": [[0.079, 10.281, 7.841], [1.804, 3.516, 14.109], [7.208, 6.67, 12.694], [1.076, 3.541, 10.035], [1.404, 2.57, 7.637], [6.629, 3.298, 9.286], [5.028, 10.358, 7.205], [2.867, 2.865, 5.527], [10.083, 4.404, 7.861], [9.795, 4.608, 6.249], [2.537, 8.238, 8.609], [7.997, 2.981, 10.008], [1.362, 2.436, 6.016], [9.758, 8.915, 14.706], [5.389, 2.634, 10.151], [9.0, 10.304, 5.682], [9.17, 10.082, 11.897], [5.268, 10.115, 8.784], [1.043, 3.939, 8.437], [8.203, 4.44, 5.898], [8.695, 9.209, 9.516], [6.0, 6.192, 11.694], [1.919, 3.539, 12.444], [0.746, 9.27, 10.143], [4.459, 1.349, 6.902], [2.94, 2.652, 14.855], [0.972, 0.906, 5.625], [4.62, 8.104, 10.443], [0.024, 10.211, 6.203], [1.634, 5.124, 14.218], [4.045, 9.175, 6.672], [5.287, 1.69, 11.532], [6.815, 3.069, 7.681], [0.403, 8.743, 5.682], [2.076, 5.134, 8.042], [9.358, 0.05, 8.893], [3.682, 5.298, 8.264], [0.218, 3.483, 5.489], [10.279, 6.094, 5.799], [7.656, 1.917, 5.562], [4.542, 6.589, 11.044], [4.36, 2.16, 12.795], [8.224, 7.595, 11.784], [0.613, 0.075, 15.804], [0.621, 7.326, 6.422], [3.978, 5.563, 9.863], [8.095, 5.507, 13.406], [5.229, 9.592, 10.313], [6.678, 9.531, 11.018], [2.228, 7.192, 6.212], [0.462, 8.31, 13.735], [4.264, 2.882, 6.373], [7.805, 0.562, 6.427], [8.265, 0.832, 7.972], [0.318, 10.263, 11.368], [6.767, 1.564, 12.131], [6.412, 4.94, 9.29], [6.435, 10.212, 6.423], [4.238, 3.925, 7.63], [4.152, 1.614, 14.312], [4.31, 6.599, 7.51], [1.131, 6.704, 10.391], [3.308, 7.849, 7.22], [0.828, 2.762, 11.461], [1.098, 7.894, 9.308], [9.891, 0.965, 10.105], [7.058, 3.302, 6.11], [8.189, 9.028, 11.048], [3.445, 6.508, 12.215], [5.545, 3.432, 5.493], [0.199, 7.421, 8.007], [1.139, 1.179, 11.698], [9.609, 7.355, 20.923], [9.961, 5.646, 18.422], [4.183, 3.883, 22.986], [0.301, 3.886, 24.46], [8.634, 0.488, 18.677], [5.934, 9.155, 20.434], [5.598, 5.638, 22.503], [3.069, 5.633, 22.698], [2.743, 0.382, 24.508], [8.846, 10.426, 16.338], [6.847, 2.132, 24.086], [3.228, 3.606, 19.02], [8.32, 5.634, 22.698], [6.848, 9.132, 24.086], [4.55, 0.352, 20.913], [9.915, 0.486, 20.735], [10.362, 1.706, 18.413], [7.992, 7.382, 24.51], [5.552, 3.886, 24.458], [5.596, 2.136, 22.5], [5.279, 5.561, 16.861], [1.598, 9.131, 24.087], [6.916, 10.462, 17.529], [2.629, 0.784, 17.267], [1.598, 5.632, 24.088], [4.184, 7.384, 22.987], [3.834, 5.855, 15.696], [4.644, 9.177, 18.879], [1.597, 2.132, 24.086], [0.302, 0.386, 24.459], [1.83, 3.63, 17.522], [9.435, 3.883, 22.986], [9.434, 7.385, 22.986], [0.301, 7.388, 24.462], [0.347, 2.137, 22.502], [2.648, 7.944, 17.219], [2.348, 1.899, 19.832], [0.084, 5.616, 20.297], [5.777, 5.743, 20.431], [3.07, 9.132, 22.698], [4.858, 1.911, 18.891], [1.041, 2.072, 16.732], [7.993, 0.382, 24.508], [9.645, 3.811, 20.851], [0.436, 2.338, 20.357], [4.389, 3.854, 20.796], [2.742, 7.38, 24.51], [3.069, 2.135, 22.697], [6.827, 7.398, 20.151], [8.319, 9.134, 22.698], [3.163, 7.691, 19.138], [2.744, 3.882, 24.511], [1.447, 7.118, 19.946], [9.433, 0.384, 22.985], [7.758, 2.38, 17.955], [6.022, 2.275, 20.486], [2.092, 9.503, 19.697], [4.183, 0.384, 22.985], [5.551, 0.387, 24.459], [0.349, 5.638, 22.503], [8.32, 2.134, 22.696], [5.551, 7.386, 24.461], [0.212, 8.943, 20.309], [0.348, 9.136, 22.502], [9.556, 9.269, 18.771], [6.426, 7.067, 16.222], [6.848, 5.632, 24.087], [5.598, 9.136, 22.503], [4.36, 7.453, 20.893], [6.835, 4.049, 20.155], [7.994, 3.882, 24.51], [3.437, 0.359, 19.118], [0.103, 6.814, 13.193], [9.89, 5.194, 17.164], [7.273, 5.879, 9.043], [5.803, 2.322, 17.045], [9.288, 3.934, 16.935], [7.13, 0.46, 20.159], [7.486, 9.98, 16.402], [4.454, 5.955, 18.766], [2.51, 9.674, 15.851], [8.019, 3.55, 17.285], [1.69, 5.862, 12.018], [0.459, 2.988, 14.896], [9.931, 3.21, 12.171], [4.457, 3.76, 17.386], [8.531, 1.901, 11.473], [10.389, 5.828, 16.062], [6.913, 4.186, 16.782], [6.964, 9.239, 15.425], [6.641, 7.916, 15.187], [4.521, 0.302, 11.109], [5.438, 1.837, 15.25], [0.937, 9.366, 12.643], [1.579, 4.254, 20.103], [2.013, 6.444, 15.841], [9.921, 9.946, 15.574], [8.032, 6.799, 8.803], [6.529, 7.556, 13.877], [1.734, 8.107, 14.755], [9.83, 5.106, 14.153], [3.573, 0.126, 14.564]]}, "structure_after_r2SCAN": {"cell_angstrom": [10.5, 10.5, 30.0], "elements": "O Si Si O O Si Si O O Si O O Si O O O O O Si O O O O O O O O O Si O O Si O O O Si Si O O O Si O O O Si O O Si O O Si Si Si O Si O O O O Si O O Si Si Si O Si Si O O O O O O Hf O Hf Hf O O O O Hf Hf O Hf O O O O O O Hf Hf O O Hf Hf O O Hf O O Hf Hf O O O O Hf Hf O O Hf O O Hf O O O O O Hf O O Hf O Hf O Hf O O O O Hf O O O Hf O O O O Hf O B B Sc O O B O Sc B Sc O O O Sc O O O B O O O O Sc B O O O Sc O", "tags": "011101000001011010001111010101010000000011110111101000111001010111011001112211222121221112221211221122122221111211211122121212111222221211221121111111111111111111111111111111", "positions_angstrom": [[0.079, 10.281, 7.841], [1.921, 3.621, 13.98], [7.265, 6.71, 12.6], [1.083, 3.588, 10.027], [1.404, 2.57, 7.637], [6.702, 3.506, 9.232], [5.028, 10.358, 7.205], [2.867, 2.865, 5.527], [10.083, 4.404, 7.861], [9.795, 4.608, 6.249], [2.537, 8.238, 8.609], [8.055, 3.24, 10.008], [1.362, 2.436, 6.016], [9.92, 9.068, 14.653], [5.469, 2.815, 10.086], [9.0, 10.304, 5.682], [9.227, 9.996, 11.903], [5.268, 10.115, 8.784], [1.043, 3.939, 8.437], [8.203, 4.44, 5.898], [8.717, 9.18, 9.48], [5.984, 6.184, 11.738], [2.029, 3.576, 12.351], [0.753, 9.338, 10.092], [4.459, 1.349, 6.902], [3.036, 2.732, 14.755], [0.972, 0.906, 5.625], [4.658, 8.156, 10.483], [0.024, 10.211, 6.203], [1.783, 5.212, 14.128], [4.045, 9.175, 6.672], [5.362, 1.826, 11.409], [6.815, 3.069, 7.681], [0.403, 8.743, 5.682], [2.076, 5.134, 8.042], [9.358, 0.05, 8.893], [3.682, 5.298, 8.264], [0.218, 3.483, 5.489], [10.279, 6.094, 5.799], [7.656, 1.917, 5.562], [4.559, 6.63, 11.04], [4.431, 2.38, 12.639], [8.248, 7.514, 11.571], [0.821, 0.246, 15.68], [0.621, 7.326, 6.422], [3.999, 5.584, 9.87], [8.151, 5.597, 13.403], [5.274, 9.641, 10.316], [6.724, 9.574, 11.024], [2.228, 7.192, 6.212], [0.568, 8.412, 13.645], [4.264, 2.882, 6.373], [7.805, 0.562, 6.427], [8.265, 0.832, 7.972], [0.318, 10.304, 11.328], [6.822, 1.658, 12.042], [6.522, 5.151, 9.137], [6.435, 10.212, 6.423], [4.238, 3.925, 7.63], [4.289, 1.764, 14.122], [4.31, 6.599, 7.51], [1.093, 6.772, 10.366], [3.308, 7.849, 7.22], [0.873, 2.821, 11.439], [1.09, 7.949, 9.275], [9.825, 0.986, 10.118], [7.058, 3.302, 6.11], [8.221, 9.028, 11.01], [3.431, 6.571, 12.185], [5.545, 3.432, 5.493], [0.199, 7.421, 8.007], [1.12, 1.238, 11.656], [9.848, 7.76, 20.648], [9.991, 5.878, 18.209], [4.443, 4.285, 22.706], [0.561, 4.288, 24.18], [8.839, 0.9, 18.304], [6.187, 9.555, 20.148], [5.858, 6.04, 22.223], [3.328, 6.035, 22.418], [3.003, 0.784, 24.228], [9.026, 10.746, 16.098], [7.106, 2.534, 23.806], [3.454, 3.975, 18.748], [8.58, 6.036, 22.418], [7.107, 9.534, 23.806], [4.812, 0.742, 20.652], [10.17, 0.875, 20.486], [10.579, 2.077, 18.136], [8.252, 7.784, 24.23], [5.812, 4.288, 24.178], [5.856, 2.538, 22.221], [5.509, 5.895, 16.546], [1.858, 9.533, 23.808], [7.052, 10.958, 17.187], [2.93, 0.982, 17.017], [1.857, 6.034, 23.808], [4.444, 7.786, 22.707], [4.164, 6.157, 15.302], [4.886, 9.542, 18.624], [1.857, 2.534, 23.806], [0.561, 0.788, 24.179], [2.056, 3.892, 17.262], [9.694, 4.285, 22.706], [9.693, 7.787, 22.706], [0.561, 7.79, 24.182], [0.606, 2.539, 22.222], [2.982, 8.15, 16.955], [2.567, 2.256, 19.571], [0.286, 5.997, 20.004], [6.01, 6.135, 20.14], [3.33, 9.534, 22.418], [5.066, 2.286, 18.633], [1.372, 2.254, 16.49], [8.253, 0.784, 24.229], [9.876, 4.193, 20.599], [0.661, 2.724, 20.062], [4.628, 4.236, 20.54], [3.002, 7.782, 24.231], [3.329, 2.537, 22.417], [7.058, 7.791, 19.891], [8.579, 9.536, 22.418], [3.405, 8.035, 18.879], [3.003, 4.284, 24.232], [1.623, 7.483, 19.567], [9.693, 0.786, 22.705], [8.039, 2.83, 17.552], [6.233, 2.673, 20.206], [2.333, 9.85, 19.444], [4.442, 0.786, 22.705], [5.811, 0.79, 24.179], [0.608, 6.04, 22.224], [8.579, 2.536, 22.416], [5.81, 7.788, 24.182], [0.431, 9.344, 20.007], [0.608, 9.538, 22.222], [9.754, 9.684, 18.492], [6.744, 7.403, 16.081], [7.108, 6.034, 23.808], [5.858, 9.538, 22.223], [4.596, 7.823, 20.629], [7.046, 4.435, 19.824], [8.253, 4.284, 24.23], [3.676, 0.709, 18.873], [0.178, 6.912, 13.161], [10.05, 5.615, 16.897], [7.02, 6.146, 8.406], [5.998, 2.62, 16.764], [9.344, 4.514, 16.338], [7.361, 0.866, 19.828], [7.636, 10.368, 16.107], [4.694, 6.312, 18.497], [2.725, 9.817, 15.621], [8.161, 3.953, 16.784], [1.707, 5.887, 11.907], [0.588, 3.097, 14.782], [10.016, 3.329, 12.183], [4.668, 4.119, 17.139], [8.567, 2.088, 11.402], [10.71, 6.29, 15.935], [7.005, 4.455, 16.271], [7.113, 9.567, 15.186], [6.877, 8.215, 14.994], [4.603, 0.418, 11.064], [5.581, 2.027, 15.033], [1.051, 9.459, 12.564], [1.787, 4.646, 19.8], [2.295, 6.607, 15.584], [10.116, 10.155, 15.43], [7.443, 7.107, 7.772], [6.734, 7.782, 13.718], [1.896, 8.261, 14.597], [9.888, 5.254, 14.176], [3.768, 0.259, 14.331]]}, "run_times": ["melt and quench of 2 cells with the learned potential PET-MAD, 64 runs (174 atoms): 3,039 to 5,379 s each on 4 vCPUs (AMD EPYC).", "r²SCAN relaxation, 127 runs (174 atoms): 98 to 826 s each on 16 vCPUs (AMD EPYC, Intel Xeon).", "HSE06 single point, 4 runs (174 atoms): 584 to 919 s each on 16 vCPUs (AMD EPYC, Intel Xeon)."]}